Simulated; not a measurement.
{"formula": "Sr", "space_group": "P6_3/mmc", "property": "plasma frequency and Fermi velocity", "method": {"name": "r²SCAN", "program": "The DFT code and BoltzTraP2 26.3.1", "known_error": "In our tests on 28 metals, its plasma frequencies missed the measured ones by 13% in the median and were mostly too high, most of all in the magnets Fe and FeSn, at 1.7 and 2.6 times the measured."}, "notes": ["BoltzTraP2 interpolated the bands from 192 irreducible k-points. The sums over the Fermi surface are at 300 K, without spin–orbit coupling. The plasma frequency is Drude's, unscreened. All electrons are taken to have one mean free path λ, which isn't calculated. Correlations that make electrons heavier are left out.", "These are the figures of the magnetic order that is given, and can change much with that order.", "The remaining notes are on the crystal's structure and ground state.", "A crystal with this formula and space group has been made, but this one began from another, predicted structure, and needn't have the same arrangement of atoms."], "caution": "The crystal's structure or ground state is in some doubt; see the notes after the results.", "structure": {"cell": {"a": 4.309, "c": 14.135}, "sites": [["Sr", "2a", 0, 0, 0], ["Sr", "2c", "1/3", "2/3", 0.25]], "relaxed_in": "r²SCAN", "starting_structure": "a calculated one from the Alexandria database"}, "values": {"plasma_frequency_eV": 2.03, "rms_fermi_velocity_1e5_m_per_s": 2.63, "resistivity_times_mean_free_path_1e-16_ohm_m2": 41.4, "lowest_plasma_frequency_eV": 1.86, "highest_plasma_frequency_eV": 2.34, "resistivity_times_mean_free_path_along_best_axis_1e-16_ohm_m2": 37.0, "resistivity_times_mean_free_path_along_worst_axis_1e-16_ohm_m2": 43.9, "spin_polarisation_of_current_percent": 43}, "ground_state": {"method": "r²SCAN", "program": "dft", "energy_above_hull_meV_per_atom": 0, "magnetic_order": "ferromagnetic", "kind_of_order_is_decided_in_this_method": false}, "notes_on_the_results": {"notes": ["The plasma frequency is 1.86 eV in the ab plane and 2.34 along c, with a root mean square of 2.03.", "The resistivity times λ is 43.9 × 10⁻¹⁶ Ω m² in the ab plane and 37.0 along c, with a harmonic mean of 41.4.", "The mean plasma frequency is 1.72 eV for the majority spin and 1.08 eV for the minority spin, which add in squares. In these sums the two spins have 0.30 and 0.99 states per eV and atom, with root-mean-square velocities of 4.60 and 1.60 × 10⁵ m/s. With one relaxation time, the current's spin polarisation is 43%, in favour of the majority spin.", "The remaining notes are on the crystal's structure and ground state.", "The magnetic order is undecided, since no order with opposed spins was tried. DFT often gives a metal weak moments that the real one lacks, so this one's may not be real."]}, "run_times": {"this_property": ["r²SCAN single point with band energies, 5 runs (4 atoms, 1,280 k-points, spin-polarised): from 20 s (bands at 48 k-points) to 33 s (bands at 320 k-points) on 16 vCPUs (Intel Xeon), summing to 2.2 min.", "BoltzTraP2, band interpolation and Boltzmann transport, 3 runs (4 atoms): from 5 s (15 bands, 192 irreducible k-points) to 7 s (15 bands, 81 irreducible k-points) on 4 vCPUs (Intel Xeon), summing to 18 s.", "Together these used 37 vCPU-minutes."]}}